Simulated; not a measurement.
{"formula": "Rb2TlAg2Br7", "space_group": "I4/mmm", "property": "orbital make-up of the electronic states", "method": {"name": "r²SCAN+rVV10, with Löwdin's projections of the states", "program": "our DFT code", "known_error": "In our tests on 61 crystals, our DFT code and VASP agreed within 0.05 eV on a centre and 1 point on a share nine times in ten, but another choice of orbitals often changes a share by 10 to 60% of itself, and typically moves a centre by 0.1 eV, or by 0.3 for an early metal's d and 0.7 for a metal's p."}, "notes": ["Our DFT code projects the states on free atoms' orbitals, made orthogonal by Löwdin's method, and our own script averages over energy, so counts and shares are approximate.", "A shell's centre is the mean energy of the middle 80% of its filled states, over all its element's atoms, and its marks are the means around their 10% and 90% points. Its count includes its share of the bonds, so a formally empty shell has one too.", "Energies are from the Fermi level, and states are counted down to −12 eV, or −17 for Rb 4p, Tl 6s, Tl 6p and Br 4p. A shell may have gaps between its marks, so its centre is a mean and needn't be a level. Weight in a distant band can pull a mark far out, and the centre too.", "Densities of states are of both spins, and are converged to about 5%, except beside narrow peaks and in dips. Those at the Fermi level are averaged over about 0.1 eV, so beside a steep edge they take in its tail.", "The empty d shell of Rb isn't projected on, though those of Ca, Sr and Ba are. So the other atoms' figures take in part of that weight, and can read up to about a fifth higher than they would beside one of those three.", "The rest of the states lies in shells that aren't named, such as most elements' outer s, or in no orbital, as between the atoms. Most metals' empty p shells aren't projected on, so their neighbours' counts and shares take in part of that weight.", "These states are calculated without spin–orbit coupling, which would split Br 4p, Rb 4p and Tl 6p."], "caution": "The crystal's structure or ground state is in some doubt; see the notes after the results.", "values": {"filled_shells": {"Rb 4p": {"electrons_per_atom": 6.0, "centre_eV": -9.94, "lower_mark_eV": -10.0, "upper_mark_eV": -9.9}, "Tl 6s": {"electrons_per_atom": 2.0, "centre_eV": -3.97, "lower_mark_eV": -5.0, "upper_mark_eV": -1.3}, "Tl 6p": {"electrons_per_atom": 0.7, "centre_eV": null, "lower_mark_eV": null, "upper_mark_eV": -1.7}, "Ag 4d": {"electrons_per_atom": 9.6, "centre_eV": -3.85, "lower_mark_eV": -5.0, "upper_mark_eV": -1.7}, "Br 4p": {"electrons_per_atom": 5.5, "centre_eV": -2.01, "lower_mark_eV": -4.5, "upper_mark_eV": -0.9}}, "states_at_the_fermi_level_per_eV_per_atom": 0.18, "mean_states_per_eV_per_atom_in_ranges_from_the_fermi_level": {"−1.5 to 0 eV": 1.0, "−0.3 to 0 eV": 0.18, "0 to 0.3 eV": 0.2, "0 to 1.5 eV": 0.11}, "shares_at_the_fermi_level_percent": {"Br 4p": 70, "Ag 4d": 27, "the rest": 3}, "states_at_the_fermi_level_per_eV_per_atom_of_its_element": {"Tl 6s": 0.0, "Tl 6p": 0.001, "Ag 4d": 0.29, "Br 4p": 0.21}}, "structure": {"cell": {"a": 5.308, "c": 27.083}, "sites": [["Rb", "4e", 0, 0, 0.1783], ["Tl", "2a", 0, 0, 0], ["Ag", "4e", 0, 0, 0.4022], ["Br", "2b", 0, 0, 0.5], ["Br", "4e", 0, 0, 0.3033], ["Br", "8g", 0, 0.5, 0.0911]], "relaxed_in": "r²SCAN+rVV10", "starting_structure": "a calculated one from the Alexandria database"}, "ground_state": {"method": "r²SCAN+rVV10", "program": "our DFT code", "energy_above_hull_meV_per_atom": 34, "magnetic_order": "none"}, "notes_on_the_results": {"notes": ["Part of Tl 6p lies far down, among the s bands, which pull its lower mark down to −14.8 eV, and can pull its centre too, which comes out at −4.64 eV, so neither is given as a value.", "Within 1.5 eV of the Fermi level the density of states, per eV and atom and averaged over about 0.1 eV, is highest (2.79) at −1.25 eV. It stays above half of that from −1.78 to −1.07 eV, which reaches beyond those 1.5 eV. Within 1.5 eV of the Fermi level it is lowest (0.000) at the upper end of that range.", "The remaining notes are on the crystal's structure and ground state.", "In our runs, under 1% of the halogen-rich crystals that began from a measured structure were metals without moments. So the real crystal may distort, split its valences or take moments, and have a gap, though HSE06 seldom opened one in such a metal's own structure."]}, "run_times": {"this_property": ["Our DFT code, r²SCAN+rVV10 single point with density of states (12 atoms, 7×7×7 k-mesh, 13×13×13 k-mesh for the density of states): 28 s on 16 vCPUs (AMD EPYC)."]}}